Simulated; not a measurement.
{"formula": "Mn2VGe", "space_group": "Fm-3m", "property": "relaxed structure and formation energy", "method": {"name": "r²SCAN", "program": "dft", "known_error": "On magnetic metals in our tests, it missed measured formation enthalpies by 0.08 eV per atom and volumes by 2% on average. Its competing phases and elements may have used one too. Put on one zero, their energies agreed within 0.13 meV per atom in nine of ten, but about one magnetic run in fifty ended in another state."}, "notes": ["A learned potential took the relaxation's first steps, and DFT finished it. No distortion of lower symmetry was looked for, except any that an order of spins or orbitals brings, so the crystal may be unstable against one.", "The hull is built from a list of measured and predicted phases of these elements, in the same method. Most of those were relaxed by a learned potential and then loosely by DFT, which in a few left the potential's cell as it was.", "In our tests the cohesive energies of 22 transition metals missed by 0.4 eV per atom on average, and a compound carries its elements' errors in proportion.", "The states at the Fermi level are averaged over about 0.1 eV.", "Our list of phases has no other structure of this formula, so none was compared.", "r²SCAN can give a metal moments that are too large, or that the real one lacks, and can choose the wrong order.", "r²SCAN's large moments on Mn made several metals' volumes over 5% too large in our tests."], "values": {"formation_energy_eV_per_atom": -0.246, "energy_above_hull_meV_per_atom": 0, "cohesive_energy_eV_per_atom": 4.0, "band_gap_eV": 0.0, "states_at_fermi_level_per_eV_per_atom": 0.25, "unenhanced_sommerfeld_coefficient_mJ_per_K2_per_mol_of_atoms": 0.58, "density_g_per_cm3": 6.98, "volume_Å3_per_atom": 13.89, "magnetic_order": "ferrimagnetic", "kind_of_order_is_decided_in_this_method": true, "net_moment_μB_per_formula_unit": 4.93, "dimensions_of_bonding": 3, "is_polar": false, "nearest_neighbours_Å": {"Mn–Ge": 2.62, "Mn–V": 2.62}, "neighbours": {"Mn": "4 Ge at 2.62 Å, 4 V at 2.62 Å and 6 Mn at 3.03 Å", "V": "8 Mn at 2.62 Å and 6 Ge at 3.03 Å", "Ge": "8 Mn at 2.62 Å and 6 V at 3.03 Å"}, "lowest_mixture_of_other_formulas": [{"formula": "Mn5Ge2", "space_group": "Ibam", "share_of_atoms": 0.509, "formation_energy_eV_per_atom": -0.169, "structure_is_from": "the Materials Project"}, {"formula": "V5Mn6Ge", "space_group": "Cmmm", "share_of_atoms": 0.273, "formation_energy_eV_per_atom": -0.252, "structure_is_from": "Alexandria"}, {"formula": "V5Ge3", "space_group": "I4/mcm", "share_of_atoms": 0.218, "formation_energy_eV_per_atom": -0.422, "structure_is_from": "the Materials Project"}], "energy_above_that_mixture_meV_per_atom": 0}, "structure": {"cell": {"a": 6.057}, "sites": [["Mn", "8c", 0.25, 0.25, 0.25], ["V", "4a", 0, 0, 0], ["Ge", "4b", 0.5, 0.5, 0.5]], "relaxed_in": "r²SCAN", "before_relaxation": {"source": "a calculated one from the Materials Project", "space_group": "Fm-3m", "cell": {"a": 5.73}, "sites": [["Mn", "8c", 0.25, 0.25, 0.25], ["V", "4a", 0, 0, 0], ["Ge", "4b", 0.5, 0.5, 0.5]]}}, "notes_on_the_results": {"notes": ["The formation energy is relative to antiferromagnetic δ-Mn (lower in r²SCAN than its usual form), bcc V and diamond Ge.", "Its electrons could fill whole bands, but these overlap the next by at least 0.81 eV."]}, "run_times": {"relaxation_and_ground_state": ["The learned potential PET-OMat, first guess at the structure, which DFT may not use (4 atoms): 8 s on 4 vCPUs (Intel Xeon).", "r²SCAN single point, 3 runs (spin-polarised): from 5 s (4 atoms, 6×6×6 k-mesh) to 51 s (4 atoms, 9×9×9 k-mesh, light settings) on 4 vCPUs, summing to 71 s.", "r²SCAN relaxation, 2 runs (spin-polarised): 6 s (4 atoms, 9×9×9 k-mesh, 7 steps) and 22 s (8 atoms, 360 k-points, 5 steps) on 4 vCPUs.", "r²SCAN relaxation (4 atoms, 16×16×16 k-mesh, spin-polarised, 4 steps): 5 s on 16 vCPUs (AMD EPYC).", "r²SCAN single point, 8 runs (spin-polarised): from 4 s (4 atoms, 9×9×9 k-mesh, light settings) to 19 s (8 atoms, 768 k-points) on 4 vCPUs, summing to 81 s.", "r²SCAN relaxation, with its SCF unconverged (8 atoms, 360 k-points, spin-polarised, 5 steps): 2.7 min on 4 vCPUs (AMD EPYC 9R45).", "r²SCAN relaxation (8 atoms, 360 k-points, spin-polarised, 9 steps): 6.5 min on 16 vCPUs (Intel Xeon).", "r²SCAN single point with band energies, 4 runs (4 atoms, 16×16×16 k-mesh, spin-polarised): from 9 s (bands at 132 k-points) to 30 s (bands at 415 k-points) on 4 vCPUs, summing to 79 s.", "Together these used 2.2 vCPU-hours."]}}